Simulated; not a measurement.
{"formula": "CdInVCl6", "space_group": "C2", "property": "effective masses", "method": {"name": "r²SCAN+U+rVV10 without spin–orbit coupling or phonons, as the bare bands' conductivity masses, averaged over each edge's carriers at 300 K", "program": "The DFT code and BoltzTraP2 26.3.1", "known_error": "We have no test on magnets, whose masses depend strongly on the functional and the U."}, "notes": ["A carrier's mass is the harmonic mean over directions.", "The distance to the next band is the least at one k-point, among the states within 0.1 eV of the edge.", "A density-of-states mass is that of one band with both spins which would hold as many carriers.", "Spin–orbit coupling on its heavy atoms can change the masses markedly.", "The moments are held in their order, which a real crystal may have lost at 300 K. Another order, even of nearly the same energy, can halve or double a heavy mass.", "These masses can depend strongly on the U, and with the same U two codes differed by a quarter in one of our tests. Real carriers in such a crystal may hop as small polarons, which are left out.", "Coordinates of k are in the reciprocal axes of the conventional cell.", "The remaining notes are on the crystal's structure and ground state.", "In our tests on five chlorides and bromides, the gap in r²SCAN with a U was up to 1.5 eV too narrow.", "r²SCAN+U+rVV10 can choose the wrong magnetic order, or give one to a crystal that really has none.", "With a U, an order of the d orbitals can distort a crystal far more than it really does."], "caution": "Some of these results are doubtful; see the notes after them.", "values": {"electron_mass_mₑ": 2.0, "electron_masses_by_direction_mₑ": {"at 8° from [101]": 0.93, "at 8° from [10−1]": 4.7, "along b": 5.5}, "electron_density_of_states_mass_mₑ": 1.5, "effective_density_of_conduction_states_at_300_K_per_cm3": 4.6e+19, "conduction_bottom_at": "zone-boundary point k = (0, 1, 0.5)", "distance_to_the_next_conduction_band_of_its_spin_eV": 1.44, "distance_to_the_conduction_bottom_of_the_other_spin_eV": 1.35, "hole_mass_mₑ": 1.1, "hole_masses_by_direction_mₑ": {"at 5° from the normal to the ab plane": 0.67, "at 5° from a": 1.0, "along b": 2.6}, "hole_density_of_states_mass_mₑ": 0.9, "effective_density_of_valence_states_at_300_K_per_cm3": 2.1e+19, "valence_top_at": "zone-boundary point k = (0, 0, 0.5)", "distance_to_the_next_valence_band_of_its_spin_eV": 0.8, "distance_to_the_valence_top_of_the_other_spin_eV": 0.03}, "structure": {"cell": {"a": 6.575, "b": 11.37, "c": 6.536, "beta": 90.84}, "sites": [["Cd", "2a", 0, 0, 0], ["In", "2b", 0, 0.3318, 0.5], ["V", "2a", 0, 0.6646, 0], ["Cl", "4c", 0.1223, 0.8205, 0.2196], ["Cl", "4c", 0.1687, 0.5273, 0.2183], ["Cl", "4c", 0.2042, 0.1542, 0.2152]], "relaxed_in": "r²SCAN+U+rVV10 (U = 1 eV on V)", "starting_structure": "a calculated one from the Alexandria database"}, "ground_state": {"method": "r²SCAN+U+rVV10", "program": "dft", "energy_above_hull_meV_per_atom": 105, "magnetic_order": "ferromagnetic", "kind_of_order_is_decided_in_this_method": false}, "notes_on_the_results": {"notes": ["The gap of these bands, 0.58 eV, is well under HSE06's, 1.52, but HSE06 can overstate the gaps of such compounds, so either may be the nearer.", "The real crystal may be a metal, without these band edges.", "The remaining notes are on the crystal's structure and ground state.", "The crystal's relaxation began in space group P312 with 9 atoms in the primitive cell, and didn't keep that symmetry.", "The magnetic order is undecided, since the lowest states are too close to rank with confidence.", "The gap depends on the order: in r²SCAN+U+rVV10 and on the same k-points, another state, with opposed spins and no net moment, has a gap that is 0.10 eV wider."]}, "run_times": {"this_property": ["r²SCAN+U+rVV10 single point with band energies, 5 runs (9 atoms, 192 k-points, spin-polarised): from 42 s (bands at 72 k-points) to 94 s (bands at 287 k-points) on 16 vCPUs (Intel Xeon), summing to 5.1 min.", "BoltzTraP2, band interpolation and Boltzmann transport (9 atoms, 3 bands, 577 irreducible k-points): 5 s on 4 vCPUs (AMD EPYC).", "Together these used 82 vCPU-minutes."]}}